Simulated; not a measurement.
{"formula": "CsNaUCl6", "space_group": "P-31c", "property": "orbital make-up of the electronic states", "method": {"name": "r²SCAN+U (U = 1 eV on uranium), with Löwdin's projections of the states", "program": "dft", "known_error": "We haven't tested it with a U on an f shell, and without a U another choice of orbitals often changes a share by 10 to 60% of itself, and typically moves a centre by 0.1 eV, or by 0.3 for an early metal's d and 0.7 for a metal's p."}, "notes": ["The DFT code projects the states on free atoms' orbitals, made orthogonal by Löwdin's method, and our own script averages over energy, so counts and shares are approximate.", "A shell's centre is the mean energy of the middle 80% of its filled states, over all its element's atoms, and its marks are the means around their 10% and 90% points. Its count includes its share of the bonds, so a formally empty shell has one too.", "Energies are from the valence-band top, and states are counted down to −12 eV, or −17 for Cs 5p, U 6d and Cl 3p. A shell may have gaps between its marks, so its centre is a mean and needn't be a level. Weight in a distant band can pull a mark far out, and the centre too.", "The U lowers the filled states of the shell that it acts on and raises the empty ones, so these figures depend on its size.", "In reality the 5f states of U are much changed by spin–orbit coupling and by correlation, which are left out, so their figures are only a rough guide.", "The shares of the highest filled and the lowest empty state are means over any states that are degenerate with them. Those within 0.3 eV can differ, since a flatter band nearby can outweigh that state.", "The rest of the states lies in shells that aren't named, such as most elements' outer s, or in no orbital, as between the atoms. Most metals' empty p shells aren't projected on, so their neighbours' counts and shares take in part of that weight.", "The empty d shell of Cs isn't projected on, so the other atoms' shares take in part of that weight.", "The d shell of U is wide enough to take in part of the neighbours' states, so its weight in the filled states can be too high.", "These states are calculated without spin–orbit coupling, which would split Cs 5p.", "The remaining notes are on the crystal's structure and ground state.", "The ground state's moments on uranium are the spins alone, without the orbital moments that spin–orbit coupling brings. The real moments on uranium, and their order, may be quite different, or they may vanish.", "In our tests on UO₂, CeO₂ and CeF₃, the gap in r²SCAN+U was about 1 to 3 eV too narrow (against the measured gaps in Chen and Kaltsoyannis, J. Phys. Chem. C 126, 11426, 2022; Lukens et al., Chemical Science, 2023; and Itoh et al., Journal of Luminescence, 2009).", "With spin–orbit coupling a gap in r²SCAN+U is usually too narrow, so it needn't be nearer the real one than the gap without.", "r²SCAN+U can choose the wrong magnetic order, or give one to a crystal that really has none."], "caution": "The crystal's structure or ground state is in some doubt; see the notes after the results.", "structure": {"cell": {"a": 7.106, "c": 15.373}, "sites": [["Cs", "2b", 0, 0, 0], ["Na", "2c", "1/3", "2/3", 0.25], ["U", "2d", "2/3", "1/3", 0.25], ["Cl", "12i", 0.0177, 0.3804, 0.6498]], "relaxed_in": "r²SCAN+U (U = 1 eV on uranium)", "starting_structure": "a calculated one from the Alexandria database"}, "values": {"filled_shells": {"Cs 5p": {"electrons_per_atom": 6.0, "centre_eV": -7.08, "lower_mark_eV": -7.1, "upper_mark_eV": -7.1}, "U 6d": {"electrons_per_atom": 2.1, "centre_eV": null, "lower_mark_eV": null, "upper_mark_eV": -2.6}, "U 5f": {"electrons_per_atom": 2.7, "centre_eV": -0.76, "lower_mark_eV": -2.2, "upper_mark_eV": 0.0}, "Cl 3p": {"electrons_per_atom": 5.5, "centre_eV": -2.31, "lower_mark_eV": -3.3, "upper_mark_eV": -1.6}}, "shares_within_0.3_eV_of_the_valence_band_top_percent": {"U 5f": 85, "Cl 3p": 14, "the rest": 1}, "shares_within_0.3_eV_of_the_conduction_band_bottom_percent": {"U 5f": 86, "Cl 3p": 12, "the rest": 2}, "shares_of_the_highest_filled_state_percent": {"U 5f": 83, "Cl 3p": 16, "the rest": 1}, "shares_of_the_lowest_empty_state_percent": {"U 5f": 87, "Cl 3p": 10, "the rest": 2}, "other_spins_edge_below_the_valence_band_top_eV": 1.56, "other_spins_edge_above_the_conduction_band_bottom_eV": 0.91, "top_and_bottom_have_opposite_spins": false}, "ground_state": {"method": "r²SCAN+U", "program": "dft", "energy_above_hull_meV_per_atom": 13, "magnetic_order": "ferromagnetic", "kind_of_order_is_decided_in_this_method": false}, "notes_on_the_results": {"notes": ["Part of U 6d lies far down, among the s bands, which pull its lower mark down to −14.6 eV, and can pull its centre too, which comes out at −5.13 eV, so neither is given as a value.", "The highest energy at which Cs 5p holds most of the states is −7.01 eV, and the next band begins 3.50 eV above that.", "The remaining notes are on the crystal's structure and ground state.", "The magnetic order is undecided, since the lowest states are too close to rank with confidence. The spins lie 7.1 Å or more apart and hardly couple, so they would be paramagnetic at all but the lowest temperatures.", "The electrons with a U may settle in several states, and this is the lowest that a search found in this cell."]}, "run_times": {"this_property": ["r²SCAN+U single point with density of states (18 atoms, 48 k-points, 324-point k-mesh for the density of states, spin-polarised): 2.5 min on 16 vCPUs (Intel Xeon)."]}}